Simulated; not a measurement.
{"step": "TiF* → Ti* + F*", "face": "TiN(100)", "about": "Part of a network of reactions for the thermal atomic layer deposition of TiN on itself. The slab was cut from the crystal at rev-vdW-DF2's lattice (a = 4.230 Å), and is 6.4 Å thick, with its lowest 50% of atoms held and N and Ti outermost. In rev-vdW-DF2 it had the lowest surface energy of 6 endings with the film's own formula, of 6 low-index faces that aren't polar, each in its smallest cell. In rev-vdW-DF2's tests of this slab with Cl, CO and an adatom, a finer k-mesh than the energies' moved an energy of adsorption by up to 0.03 eV (1.4%), a wider cell (where the site was the same) by 0.010 eV (0.5%), and more held layers by 0.12 eV (6.2%), where the percentages are of those energies' mean size. Its low work function can bring the program's warning of density in the vacuum, but 7.5 Å more vacuum moved the energies of NH₃, NH₂ and Br by under 0.001 eV (0.1% of their binding). Vibrations are taken on a rigid slab, so by the reduced mass the stretch of a bond to one of its N, other than H's, can be a quarter or more too low.", "method": "Plane-wave PAW DFT in our DFT code. rev-vdW-DF2 made the structures and vibrations, from starts that learned potentials proposed, and r²SCAN+rVV10, optB88-vdW and RPBE are single points on those structures. optB88-vdW is close kin to rev-vdW-DF2, so their agreement shows little, and RPBE has no dispersion, so it binds large fragments too weakly. A star marks what is adsorbed. Each fragment is alone in its cell on a clean face, where a film that grows is crowded and rough. Energies are electronic, with no zero-point energy unless they say so. The slab is Ti48N48, with its lowest 48 atoms held, in a cell of 1.07 nm² by 22.5 Å, with a dipole correction. Its k-mesh is 2×2 shifted for structures and 3×3 for energies, which are extrapolated from a Gaussian smearing of 0.2 eV. Each energy had a search for lower electronic states. rev-vdW-DF2's also tested for a magnet, and the other methods have spin only where it found one. Wavenumbers are with the slab held still, so by the reduced mass the stretch of a bond to one of its atoms is too low, by up to about half where that atom is much the lighter. Reactants and products are each at their lowest found, and apart, from runs that aren't among those timed here. Atoms count as bonded within 1.22 times the sum of their covalent radii plus 0.1 Å, and hollows of different stacking aren't told apart.", "search": "The learned potential PET-MAD began 18 scans and 40 guesses with the bonds half made, and refined the lowest, which it also tried at 24 other places. Another learned potential climbed from 32 copies of the lowest tops. DFT tried 1 of the lowest paths, and a lower one may exist. Moves between sites and conformers are taken to be faster than the step. One calculator jumped between all these structures, which is the likely cause of any warning on its trajectory's energy.", "known_errors": ["Against 15 barriers of small molecules on Ru, Rh, Ir and NiAl, derived from measurements (three are those of functionals that match molecular beams, one of them RPBE), the mean absolute error was 0.41 eV (46% of the mean size) in rev-vdW-DF2, 0.50 (55%) in r²SCAN+rVV10, 0.35 (39%) in optB88-vdW and 0.16 (18%) in RPBE. On average rev-vdW-DF2 put the 7 from the gas 0.56 eV (77%) too low, the 5 splittings on the surface 0.29 eV (31%) too low and the 3 recombinations 0.28 eV (22%) too high. In rev-vdW-DF2, 29 differences between them of over 0.2 eV (0.87 on average) were 58% off, and 86% had the right sign. So rev-vdW-DF2 missed our pass mark (0.2 eV and 25%, with differences under 50% off and 85% right in sign). RPBE met it. Trends between faces are barely tested. No measured case had a halogen, a precursor or a large ligand, or was on Mo or a silicide.", "In all 26 whole reactions that were checked against tabulated enthalpies (of metal halides, carbonyls and RuO₄), all four methods put the way from the gaseous precursor to the film too far uphill, by a mean 1.6 to 1.9 eV a molecule (47% to 57% of the mean size). Their spread doesn't show this error, and how it's shared among the steps is unknown.", "A random 162 steps were searched again on PET-MAD alone, about three times as hard and from another seed. In rev-vdW-DF2 its top was over 0.1 eV lower (about 14% of a typical barrier) in 24, and that much higher in 11. Only 10 of the lower ones were converged saddles that lead to the products, and those were at most 0.5 eV lower.", "As a test of the program alone, VASP made r²SCAN+rVV10 single points on the same structures for 1099 steps of smaller fragments without spin. Its barriers differed from our DFT code's by a mean 0.004 eV (0.6% of their mean size), and by at most 0.03."], "outcome": "The top is a saddle that was converged on DFT's forces, with a negative curvature along its mode. DFT relaxations from its two sides gave the structures before and after it. Those could stop at 0.05 eV/Å, so either may be a shelf and no true minimum.", "top_above_the_reactants_eV": {"rev-vdW-DF2": 1.32, "r²SCAN+rVV10": 1.23, "optB88-vdW": 1.24, "RPBE": 1.42, "range": "0.19 eV, 15% of their mean size (0.09 eV without RPBE)"}, "reaction_energy_eV": {"rev-vdW-DF2": 1.06, "r²SCAN+rVV10": 1.08, "optB88-vdW": 1.02, "RPBE": 1.22, "range": "0.20 eV, 18% of their mean size (0.06 eV without RPBE)", "signs": "agree"}, "rates": {"about": "By transition-state theory, at kT/h over the highest in free energy of the top and the two sides, with no tunnelling, diffusion or count of equivalent paths. Where two fragments meet, a constant is per site, and is to be multiplied by both coverages. The adsorbate's atoms vibrate harmonically on a rigid slab, with imaginary modes and those under 50 cm⁻¹ raised to that, which understates the entropy of what is loosely bound.", "°C": [200, 300, 400], "forward": {"rev-vdW-DF2_zero_point_change_to_the_top_eV": -0.02, "rev-vdW-DF2_prefactor_over_the_top_at_300_°C_per_s": "1.4e+12", "log10_rate_constant_per_s": {"rev-vdW-DF2": [-1.7, 0.7, 2.4], "r²SCAN+rVV10": [-0.8, 1.5, 3.1], "optB88-vdW": [-1.0, 1.3, 3.0], "RPBE": [-2.9, -0.2, 1.6], "range": [2.1, 1.7, 1.5], "range_without_RPBE": [0.9, 0.8, 0.7]}}, "backward": {"rev-vdW-DF2_zero_point_change_to_the_top_eV": -0.01, "rev-vdW-DF2_prefactor_over_the_top_at_300_°C_per_s": "5.1e+12", "log10_rate_constant_per_s": {"rev-vdW-DF2": [10.1, 10.6, 10.9], "r²SCAN+rVV10": [11.3, 11.6, 11.8], "optB88-vdW": [10.5, 10.9, 11.2], "RPBE": [10.7, 11.1, 11.3], "range": [1.2, 1.0, 0.9], "range_without_RPBE": [1.2, 1.0, 0.9]}}}, "in_rev-vdW-DF2": {"apart": {"TiF*": "Ti to 2 N and 2 Ti", "Ti*": "Ti to 2 N and 2 Ti", "F*": "F to 1 Ti"}, "along_the_path": {"before": {"eV_against_the_top_on_the_structures_mesh": -1.21, "parting_Ti1–F2_Å": 1.89, "bonded": "Ti to 1 N and 4 Ti; F to 1 Ti"}, "top": {"eV_against_the_top_on_the_structures_mesh": 0.0, "parting_Ti1–F2_Å": 4.01, "bonded": "Ti to 1 N and 4 Ti; F to 1 Ti"}, "after": {"eV_against_the_top_on_the_structures_mesh": -0.2, "parting_Ti1–F2_Å": 4.75, "bonded": "Ti to 1 N and 4 Ti; F to 1 Ti"}}, "at_the_top": {"bonds_to_the_slab_Å": {"Ti1–N(s)": [1.88], "Ti1–Ti(s)": [2.61, 2.61, 3.36, 3.37], "F2–Ti(s)": [1.84]}, "bader_charge_e": -0.09, "bader_charges_e": {"Ti1": 0.6, "F2": -0.7}, "work_function_eV": {"clean": 3.17, "with_it": 3.5}, "d_band_centre_of_the_bonded_atoms_when_clean_eV": 0.79, "moment_of_the_cell_μB": 0.7, "largest_move_of_a_slab_atom_Å": 0.31, "wavenumbers_cm-1": "79i 141 145 150 302 494", "structure_Å": "Ti1 0.00 0.00 1.77; F2 -0.83 -3.91 2.00; Ti(s) -1.79 0.29 -0.12; Ti(s) 0.93 -1.53 -0.13; Ti(s) 2.56 1.09 -0.11; Ti(s) 0.00 2.80 -0.11; N(s) 0.41 0.63 0.04; Ti(s) -0.84 -3.91 0.15"}}, "run_times": ["a search for a fragment's poses with the learned potential PET-MAD (98 atoms): 96 s on 16 vCPUs (AMD EPYC).", "a search for a step's saddles with the learned potential PET-MAD (98 atoms): 1,042 s on 16 vCPUs (AMD EPYC).", "rev-vdW-DF2 search for a saddle and its ends in our DFT code, with the learned potential PET-MAD choosing the steps (98 atoms): 1,103 s on 16 vCPUs (AMD EPYC).", "rev-vdW-DF2 relaxation of a slab in our DFT code (96 atoms): 72 s on 16 vCPUs (Intel Xeon).", "rev-vdW-DF2 single point on a slab in our DFT code, with a search for lower electronic states, 3 runs (96 to 98 atoms): 50 to 732 s each on 16 vCPUs (AMD EPYC, Intel Xeon).", "r²SCAN+rVV10 single point on a slab in our DFT code, with a search for lower electronic states, 2 runs (96 to 98 atoms): 131 to 812 s each on 16 vCPUs (AMD EPYC).", "optB88-vdW single point on a slab in our DFT code, with a search for lower electronic states, 2 runs (96 to 98 atoms): 105 to 377 s each on 16 vCPUs (AMD EPYC, Intel Xeon).", "RPBE single point on a slab in our DFT code, with a search for lower electronic states, 2 runs (96 to 98 atoms): 47 to 393 s each on 16 vCPUs (Intel Xeon).", "searches for saddles and their ends with a learned potential, and not DFT (98 atoms): 12 s on one shared H100.", "rev-vdW-DF2 force constants of an adsorbate by finite differences in our DFT code (98 atoms): 686 s on 16 vCPUs (Intel Xeon)."]}